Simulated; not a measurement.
{"formula": "Tl4Mg3MnF12", "space_group": "Im-3m", "property": "relaxed structure and formation energy", "method": {"name": "r²SCAN+U (U = 1.7 eV on Mn)", "program": "our DFT code", "known_error": "On oxides and halides with a U in our tests, it missed measured formation enthalpies by 0.03 eV per atom and volumes by 1% on average. Its competing phases and elements may have used any of our builds. Put on one zero, their energies agreed within 0.13 meV per atom in nine of ten, but about one magnetic run in fifty ended in another state."}, "notes": ["A learned potential took the relaxation's first steps, and DFT finished it. No distortion of lower symmetry was looked for, except any that an order of spins or orbitals brings, so the crystal may be unstable against one.", "The values with spin–orbit coupling rest on a further run, with no atom moved and the spins started along c. All the others leave it out. In our tests on six compounds, our DFT code and VASP differed by 0.01 eV per atom on average in the coupling's effect on the formation energy.", "The hull is built from a list of measured and predicted phases of these elements, in the same method. Most of those were relaxed by a learned potential and then loosely by DFT, which in a few left the potential's cell as it was.", "The energies of the metals with a U, and of O₂, F₂ and Cl₂, each have a shift that is fitted to measured formation enthalpies.", "In our tests on fluorides of Cr and Co, the method favoured the metal's higher valence by about 0.2 eV per metal atom, which bears on the energy above the hull.", "A label such as F1 counts that element's sites, in the structure's order.", "The formation energy is relative to hcp Tl, hcp Mg, Mn's fitted energy and F₂'s fitted energy.", "Our list of phases has no other structure of this formula, so none was compared.", "In our tests on five chlorides and bromides, the gap in r²SCAN with a U was up to 1.5 eV too narrow. We have tested no fluoride, whose gap may be several eV too narrow.", "With spin–orbit coupling a gap in r²SCAN+U is usually too narrow, so it needn't be nearer the real one than the gap without.", "r²SCAN+U can choose the wrong magnetic order, or give one to a crystal that really has none."], "caution": "Some of these results are doubtful; see the notes after them.", "values": {"formation_energy_eV_per_atom": -2.957, "energy_above_hull_meV_per_atom": 2, "band_gap_eV": 3.93, "density_g_per_cm3": 6.96, "volume_Å3_per_atom": 13.99, "magnetic_order": "ferromagnetic", "kind_of_order_is_decided_in_this_method": false, "net_moment_μB_per_formula_unit": 5.0, "formation_energy_with_spin_orbit_eV_per_atom": -2.918, "band_gap_with_spin_orbit_eV": 3.74, "dimensions_of_bonding": 3, "is_polar": false, "nearest_neighbours_Å": {"Mg–F": 1.99, "Mn–F": 2.13, "Tl–F": 2.91}, "neighbours": {"Tl": "12 F at 2.91 Å [TlF₁₂ cuboctahedron]", "Mg": "6 F (2 at 1.99 and 4 at 2.06 Å) [MgF₆ octahedron]", "Mn": "6 F at 2.13 Å [MnF₆ octahedron]", "F1": "2 Mg at 2.06 Å (180° apart) and 4 Tl at 2.91 Å", "F2": "1 Mg at 1.99 Å, 1 Mn at 2.13 Å and 4 Tl at 2.91 Å"}, "shortest_distances_of_other_pairs_Å": {"Tl–Mg": 3.57, "Tl–Mn": 3.57}, "lowest_mixture_of_other_formulas": [{"formula": "Tl3Mg2MnF9", "space_group": "P-3m1", "share_of_atoms": 0.75, "formation_energy_eV_per_atom": -2.917, "structure_is_from": "Alexandria"}, {"formula": "TlMgF3", "space_group": "Pm-3m", "share_of_atoms": 0.25, "formation_energy_eV_per_atom": -3.081, "structure_is_from": "the Materials Project"}], "energy_above_that_mixture_meV_per_atom": 2}, "structure": {"cell": {"a": 8.241}, "sites": [["Tl", "8c", 0.25, 0.25, 0.25], ["Mg", "6b", 0, 0.5, 0.5], ["Mn", "2a", 0, 0, 0], ["F", "12d", 0.25, 0, 0.5], ["F", "12e", 0.2588, 0, 0]], "relaxed_in": "r²SCAN+U (U = 1.7 eV on Mn)", "before_relaxation": {"source": "a calculated one from the Alexandria database", "space_group": "Im-3m", "cell": {"a": 8.37}, "sites": [["Tl", "8c", 0.25, 0.25, 0.25], ["Mg", "6b", 0, 0.5, 0.5], ["Mn", "2a", 0, 0, 0], ["F", "12d", 0.25, 0, 0.5], ["F", "12e", 0.2585, 0, 0]]}}, "notes_on_the_results": {"notes": ["Another state ties with parallel spins, which are shown by convention.", "Through its 12 F, Tl shares faces with 6 Tl, 6 Mg and 2 Mn, and corners with 12 Tl. Through its 6 F, Mg shares faces with 8 Tl, and corners with 4 Mg (Mg–F–Mg 180°) and 2 Mn. Through its 6 F, Mn shares faces with 8 Tl, and corners with 6 Mg.", "The magnetic order is undecided, since the lowest states are too close to rank with confidence. The spins lie 7.1 Å or more apart and hardly couple, so they would be paramagnetic at all but the lowest temperatures.", "The gap depends on the order: in r²SCAN+U and on the same k-points, another state, with opposed spins and no net moment, has a gap that is 0.09 eV wider.", "Occupations of the d shells' natural orbitals, out of 1 for each spin, with U = 1.7 eV on Mn: Mn, majority 1.00 × 3, 0.99 × 2 and minority 0.07 × 2, 0.02 × 3.", "Whether the band gap is direct is left open, since the calculated cell is nearly 4 copies of a smaller one, whose bands it folds together."]}, "run_times": {"relaxation_and_ground_state": ["The learned potential PET-OMat, first guess at the structure, which DFT may not use (20 atoms): 10 s on 4 vCPUs (AMD EPYC).", "Our DFT code, r²SCAN+U single point, 4 runs (spin-polarised): from 7 s (20 atoms, 32 k-points, light settings) to 37 s (40 atoms, 16 k-points, light settings) on 4 vCPUs (Intel Xeon), summing to 69 s.", "Our DFT code, r²SCAN+U relaxation (20 atoms, 32 k-points, spin-polarised, 6 steps): 29 s on 4 vCPUs (Intel Xeon).", "Our DFT code, r²SCAN+U relaxation, 2 runs (spin-polarised, 2 steps): 11 s (20 atoms, 6×6×6 k-mesh) and 16 s (40 atoms, 108 k-points) on 16 vCPUs (Intel Xeon).", "Our DFT code, r²SCAN+U single point with band energies, 2 runs (20 atoms, 6×6×6 k-mesh, spin-polarised): 8 s (bands at 20 k-points) and 9 s (bands at 12 k-points) on 16 vCPUs (Intel Xeon).", "Our DFT code, r²SCAN+U single point with band energies (20 atoms, 3×3×3 k-mesh, bands at 9 k-points, spin-polarised): 16 s on 4 vCPUs (Intel Xeon).", "Our DFT code, r²SCAN+U+SOC single point with band energies, 2 runs (20 atoms, 3×3×3 k-mesh): 15 s (bands at 9 k-points) and 23 s (with a search for the band edges over many further k-points) on 16 vCPUs (Intel Xeon).", "Together these used 30 vCPU-minutes."]}}